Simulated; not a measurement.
{"formula": "Y4RuCd", "space_group": "F-43m", "property": "orbital make-up of the electronic states", "method": {"name": "r²SCAN, with Löwdin's projections of the states", "program": "our DFT code", "known_error": "In our tests on 61 crystals, our DFT code and VASP agreed within 0.05 eV on a centre and 1 point on a share nine times in ten, but another choice of orbitals often changes a share by 10 to 60% of itself, and typically moves a centre by 0.1 eV, or by 0.3 for an early metal's d and 0.7 for a metal's p."}, "notes": ["Our DFT code projects the states on free atoms' orbitals, made orthogonal by Löwdin's method, and our own script averages over energy, so counts and shares are approximate.", "A shell's centre is the mean energy of the middle 80% of its filled states, over all its element's atoms, and its marks are the means around their 10% and 90% points. Its count includes its share of the bonds, so a formally empty shell has one too.", "In our tests against measurement (in arXiv:1505.05245 and arXiv:2007.11150), r²SCAN put the d states of Zn and Cd 1.6 to 3.2 eV too high.", "Energies are from the Fermi level, and states are counted down to −12 eV, or −17 for Y 4d and Cd 4d. A shell may have gaps between its marks, so its centre is a mean and needn't be a level. Weight in a distant band can pull a mark far out, and the centre too.", "Densities of states are of both spins, and are converged to about 5%, except beside narrow peaks and in dips. Those at the Fermi level are averaged over about 0.1 eV, so beside a steep edge they take in its tail.", "The rest of the states lies in shells that aren't named, such as most elements' outer s, or in no orbital, as between the atoms. Most metals' empty p shells aren't projected on, so their neighbours' counts and shares take in part of that weight.", "The d shell of Y is wide enough to take in part of the neighbours' states, so its weight in the filled states and at the Fermi level can be too high."], "values": {"filled_shells": {"Y 4d": {"electrons_per_atom": 2.1, "centre_eV": -1.4, "lower_mark_eV": -2.9, "upper_mark_eV": -0.2}, "Ru 4d": {"electrons_per_atom": 7.6, "centre_eV": -1.94, "lower_mark_eV": -2.6, "upper_mark_eV": -1.0}, "Cd 4d": {"electrons_per_atom": 9.9, "centre_eV": -8.76, "lower_mark_eV": -9.1, "upper_mark_eV": -8.5}}, "states_at_the_fermi_level_per_eV_per_atom": 0.85, "mean_states_per_eV_per_atom_in_ranges_from_the_fermi_level": {"−1.5 to 0 eV": 0.88, "−0.3 to 0 eV": 1.13, "0 to 0.3 eV": 0.83, "0 to 1.5 eV": 0.92}, "shares_at_the_fermi_level_percent": {"Y 4d": 77, "Ru 4d": 7, "the rest": 15}, "states_at_the_fermi_level_per_eV_per_atom_of_its_element": {"Y 4d": 0.98, "Ru 4d": 0.36, "Cd 4d": 0.013}}, "structure": {"cell": {"a": 13.62}, "sites": [["Y", "16e", 0.0966, 0.0966, 0.0966], ["Y", "24f", 0.3109, 0, 0], ["Y", "24g", 0.5602, 0.25, 0.25], ["Ru", "16e", 0.8891, 0.8891, 0.8891], ["Cd", "16e", 0.3293, 0.3293, 0.3293]], "relaxed_in": "r²SCAN", "starting_structure": "a calculated one from the Materials Project"}, "ground_state": {"method": "r²SCAN", "program": "our DFT code", "energy_above_hull_meV_per_atom": 1, "magnetic_order": "none"}, "notes_on_the_results": {"notes": ["Within 1.5 eV of the Fermi level the density of states, per eV and atom and averaged over about 0.1 eV, is highest (1.49) at −1.25 eV. It stays above half of that from −2.88 to −1.02 eV, which reaches beyond those 1.5 eV. Within 1.5 eV of the Fermi level it is lowest (0.37) at −0.80 eV."]}, "run_times": {"this_property": ["Our DFT code, r²SCAN single point with density of states (24 atoms, 5×5×5 k-mesh, 9×9×9 k-mesh for the density of states): 95 s on 16 vCPUs (AMD EPYC)."]}}